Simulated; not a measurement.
{"formula": "Pb2CrF7", "space_group": "P2_1/c", "property": "magnetic ground state among collinear orders", "method": {"name": "r²SCAN+U (U = 1 eV on Cr)", "program": "dft", "known_error": "On oxides and halides with a U in our tests, it told rightly whether a magnet has a net moment or is an antiferromagnet in 158 of 184, missed measured ordered moments by 0.3 μB on average, and gave an order to 10 of 11 that really have none. Its competing phases and elements may have used any of our builds. Put on one zero, their energies agreed within 0.13 meV per atom in nine of ten, but about one magnetic run in fifty ended in another state."}, "notes": ["The moments are spins alone, and a site's is that within a sphere whose radius is about 0.4 of its atom's shortest bond.", "The values with spin–orbit coupling rest on a further run, with no atom moved and the spins started along c. All the others leave it out.", "In our tests on five chlorides and bromides, the gap in r²SCAN with a U was up to 1.5 eV too narrow. We have tested no fluoride, whose gap may be several eV too narrow.", "With spin–orbit coupling a gap in r²SCAN+U is usually too narrow, so it needn't be nearer the real one than the gap without."], "caution": "Some of these results are doubtful; see the notes after them.", "values": {"magnetic_order": "ferromagnetic", "kind_of_order_is_decided_in_this_method": false, "net_moment_μB_per_formula_unit": 3.0, "magnetisation_T": 0.24, "site_moments_μB": {"Cr": 2.39}, "with_spin_orbit": {"sizes_of_spin_moments_μB": {"Cr": 2.38}, "net_spin_moment_μB_per_formula_unit": 3.0}, "without_it_on_the_same_k_points": {"sizes_of_spin_moments_μB": {"Cr": 2.39}, "net_spin_moment_μB_per_formula_unit": 3.0}}, "structure": {"cell": {"a": 5.47, "b": 11.262, "c": 9.47, "beta": 91.2}, "sites": [["Pb", "4e", 0.2181, 0.1896, 0.0558], ["Pb", "4e", 0.241, 0.5606, 0.1376], ["Cr", "4e", 0.3008, 0.6329, 0.7055], ["F", "4e", 0.04, 0.7403, 0.7566], ["F", "4e", 0.0862, 0.0022, 0.1964], ["F", "4e", 0.1178, 0.1125, 0.505], ["F", "4e", 0.2103, 0.674, 0.5161], ["F", "4e", 0.4029, 0.5952, 0.8948], ["F", "4e", 0.4421, 0.0352, 0.8565], ["F", "4e", 0.471, 0.2368, 0.288]], "relaxed_in": "r²SCAN+U (U = 1 eV on Cr)", "starting_structure": "a measured one from the Crystallography Open Database"}, "ground_state": {"method": "r²SCAN+U", "program": "dft", "energy_above_hull_meV_per_atom": 0}, "notes_on_the_results": {"notes": ["The lowest orders that were compared lie within 1 meV per magnetic atom of each other, so in this method the crystal would order only below about 10 K, if at all, unless other pairs of spins couple more strongly.", "The magnetic order is undecided, since the lowest states are too close to rank with confidence. One of them has opposed spins and no net moment, and the values are for another.", "This is the lowest state found from 14 collinear starts. With the full k-points, and relaxed only where that promised a gain, the best other state, in which the share of Cr–Cr pairs that are opposed is all at 5.40 Å, all at 5.42 Å and none at 5.47 Å, lies within 0.1 meV per Cr of it. The gap depends on the order: in r²SCAN+U and on the same k-points, another state, with opposed spins and no net moment, has a gap that is 0.18 eV wider.", "The ground state's band edges weren't searched for again with spin–orbit coupling, so its gap with that may be too wide."]}}